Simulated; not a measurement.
{"formula": "CsCdPO4", "space_group": "P2_1", "property": "large polarons", "method": {"name": "r²SCAN, by Fröhlich's model and Feynman's solution of it, from the band masses, the Born charges and the vibrations at Γ", "program": "dft", "known_error": "In our tests on six simple semiconductors and halides, the electrons' coupling lay within 20% of the value that follows from measurements in five (listed by Devreese, arXiv:cond-mat/0004497) and was half of it in CuCl (whose measured phonon we took from memory), and holes, edges of d or f bands and compounds of Pb, Bi or Po weren't tested."}, "notes": ["Masses are in electron masses, at the polar phonons' energy from each band edge, and α is the Fröhlich coupling. The model leaves out short-range forces, which can trap a carrier whatever its α.", "Here k is in the reciprocal vectors of the cell that is given.", "The remaining notes are on the crystal's structure and ground state.", "The gap in r²SCAN is typically 20 to 30% too narrow, by our tests."], "caution": "Some of these results are doubtful; see the notes after them.", "structure": {"cell": {"a": 9.136, "b": 5.669, "c": 9.546, "beta": 90.18}, "sites": [["Cs", "2a", 0.1807, 0, 0.4847], ["Cs", "2a", 0.3219, 0.9569, 0.9844], ["Cd", "2a", 0.0949, 0.4502, 0.1628], ["Cd", "2a", 0.4272, 0.5101, 0.6584], ["P", "2a", 0.1019, 0.4498, 0.8109], ["P", "2a", 0.4159, 0.4709, 0.3068], ["O", "2a", 0.0486, 0.0736, 0.1833], ["O", "2a", 0.079, 0.1863, 0.774], ["O", "2a", 0.1826, 0.4722, 0.9528], ["O", "2a", 0.1954, 0.5659, 0.6951], ["O", "2a", 0.2512, 0.5163, 0.3322], ["O", "2a", 0.4375, 0.2558, 0.2095], ["O", "2a", 0.4887, 0.6892, 0.2418], ["O", "2a", 0.4911, 0.3994, 0.4472]], "relaxed_in": "r²SCAN", "starting_structure": "a measured one from the Crystallography Open Database"}, "values": {"electron_frohlich_coupling": 3.51, "electron_polaron_binding_meV": 130, "electron_polaron_mass_m_e": 1.1, "hole_frohlich_coupling": 13.3, "hole_polaron_binding_meV": null, "hole_polaron_mass_m_e": null, "mean_longitudinal_polar_phonon_meV": 35}, "ground_state": {"method": "r²SCAN", "program": "dft", "energy_above_hull_meV_per_atom": 0, "magnetic_order": "none"}, "notes_on_the_results": {"notes": ["ε∞ is 2.72 and ε₀ is 7.35, and 1/ε∞ − 1/ε₀, as a mean over directions, is 0.231. The longitudinal polar modes that screen most lie between 12 and 134 meV. One mean stands for them only roughly.", "Electrons, at Γ: the conductivity mass is 0.50, and α uses ⟨√m⟩² = 0.50. Summed over the polar modes, α is 3.51, and with a mean phonon of 35 meV the length √(ħ/2mω) is 14.7 Å. The polaron is bound by 130 meV, and its mass is 1.1.", "Holes, at the zone-boundary point k = (0.5, 0, −0.5): the conductivity mass is 4.1, and α uses ⟨√m⟩² = 7.3. Summed over the polar modes, α is 13.35, and with a mean phonon of 35 meV the length √(ħ/2mω) is 3.8 Å. The polaron is bound by 771 meV, and its mass is 17000. With the band's anisotropy, the coupling is taken to add to the polaron's mass as α = 22.03 would in a round band. By direction and band, the masses run from about 1.6 to 60 or more, so one mass stands for them only roughly. The polaron's binding and mass count as no value, since so strongly coupled a carrier may well trap itself and hop, which a large polaron's model doesn't describe. At Γ the valence bands are within 0.04 eV of this edge, which a parabola with that conductivity mass wouldn't be, so the holes' values are rough."]}, "run_times": {"this_property": ["r²SCAN DFPT Γ-point phonons, permittivity and Born charges with their ground state (28 atoms, 24 k-points, further k-points of its own for the field's response): 3.0 min on 16 vCPUs (Intel Xeon).", "r²SCAN single point with band energies, 2 runs (28 atoms, 24 k-points, bands at 105 k-points): 87 to 92 s each on 16 vCPUs (Intel Xeon).", "Together these used 96 vCPU-minutes."]}}